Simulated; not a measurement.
{"formula": "Mg2Au3", "space_group": "Fdd2", "property": "plasma frequency and Fermi velocity", "method": {"name": "r²SCAN", "program": "The DFT code and BoltzTraP2 26.3.1", "known_error": "In our tests on 28 metals, its plasma frequencies missed the measured ones by 13% in the median and were mostly too high, most of all in the magnets Fe and FeSn, at 1.7 and 2.6 times the measured."}, "notes": ["BoltzTraP2 interpolated the bands from 561 irreducible k-points. The sums over the Fermi surface are at 300 K, without spin–orbit coupling. The plasma frequency is Drude's, unscreened. All electrons are taken to have one mean free path λ, which isn't calculated. Correlations that make electrons heavier are left out."], "caution": "The crystal's structure or ground state is in some doubt; see the notes after the results.", "structure": {"cell": {"a": 9.63, "b": 13.869, "c": 5.246}, "sites": [["Mg", "16b", 0.0347, 0.1965, 0], ["Au", "8a", 0, 0, 0.0585], ["Au", "16b", 0.0412, 0.1072, 0.5275]], "relaxed_in": "r²SCAN", "starting_structure": "a calculated one from the Alexandria database"}, "values": {"plasma_frequency_eV": 5.57, "rms_fermi_velocity_1e5_m_per_s": 8.95, "resistivity_times_mean_free_path_1e-16_ohm_m2": 15.0, "lowest_plasma_frequency_eV": 5.45, "highest_plasma_frequency_eV": 5.67, "resistivity_times_mean_free_path_along_best_axis_1e-16_ohm_m2": 14.4, "resistivity_times_mean_free_path_along_worst_axis_1e-16_ohm_m2": 15.8}, "ground_state": {"method": "r²SCAN", "program": "dft", "energy_above_hull_meV_per_atom": 30, "magnetic_order": "none"}, "notes_on_the_results": {"notes": ["The plasma frequency is 5.67 eV along c, 5.59 along a and 5.45 along b, with a root mean square of 5.57. On their own k-mesh, these sums have 0.26 states per eV and atom at the Fermi level.", "The resistivity times λ is 14.4 × 10⁻¹⁶ Ω m² along c, 14.8 along a and 15.8 along b, with a harmonic mean of 15.0.", "The remaining notes are on the crystal's structure and ground state.", "The crystal lies 30 meV per atom above another structure of this formula, one from Alexandria in space group I4/mmm."]}, "run_times": {"this_property": ["r²SCAN single point with band energies, 5 runs (10 atoms, 240 k-points): from 12 s (bands at 218 k-points) to 36 s (bands at 561 k-points) on 16 vCPUs, summing to 2.1 min.", "BoltzTraP2, band interpolation and Boltzmann transport, 3 runs (10 atoms, 4 bands): from 8 s (218 irreducible k-points) to 10 s (90 irreducible k-points) on 4 vCPUs (Intel Xeon), summing to 27 s.", "Together these used 35 vCPU-minutes."]}}